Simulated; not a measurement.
{"formula": "Ca2AlNbO6", "space_group": "P2_1/c", "property": "band gap", "method": {"name": "HSE06, without phonons or spin–orbit coupling, but for the values that name the coupling", "program": "dft", "known_error": "In our tests on 35 oxides of early transition metals to which it gave over 4 eV, HSE06's gap was always wider than the measured one, mostly an edge of absorption, by 1.0 eV on average."}, "notes": ["HSE06's band edges were sought on its k-mesh, at points where the ground state's bands lie at or near their edges, and where its own levels pointed to a narrower gap. So a place that symmetry doesn't fix is usually taken from those bands, and is only rough.", "Coordinates of k are in the reciprocal axes of the conventional cell."], "structure": {"cell": {"a": 5.36, "b": 5.425, "c": 9.296, "beta": 125.08}, "sites": [["Ca", "4e", 0.2414, 0.0368, 0.749], ["Al", "2a", 0, 0, 0], ["Nb", "2d", 0.5, 0, 0.5], ["O", "4e", 0.1698, 0.2171, 0.4626], ["O", "4e", 0.2449, 0.7085, 0.462], ["O", "4e", 0.3171, 0.0164, 0.2449]], "relaxed_in": "r²SCAN", "starting_structure": "a calculated one from the Open Quantum Materials Database"}, "values": {"band_gap_eV": 5.1, "gap_type": "indirect", "valence_top_at": "near k = (0.4, 0.33, −0.4)", "conduction_bottom_at": "Γ", "least_direct_gap_eV": 5.17, "least_direct_gap_at": "Γ", "band_gap_with_spin_orbit_eV": 5.08}, "ground_state": {"method": "r²SCAN", "program": "dft", "energy_above_hull_meV_per_atom": 0, "band_gap_eV": 4.03, "magnetic_order": "none"}, "notes_on_the_results": {"notes": ["The gap with spin–orbit coupling is HSE06's, less the 0.02 eV that the coupling takes from the gap in r²SCAN on this structure."]}, "run_times": {"this_property": ["HSE06 single point with band energies (20 atoms, 24 k-points, bands at 3 k-points): 79 s on 16 vCPUs (Intel Xeon).", "r²SCAN+SOC single point with band energies (20 atoms, 36 k-points, with a search for the band edges): 8.7 min on 16 vCPUs (AMD EPYC).", "Together these used 2.7 vCPU-hours.", "Of these, the runs added for a study of the band edges with spin–orbit coupling used 2.3 vCPU-hours."]}}